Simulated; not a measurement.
{"formula": "TiPdCu4", "space_group": "F-43m", "property": "plasma frequency and Fermi velocity", "method": {"name": "r²SCAN", "program": "The DFT code and BoltzTraP2 26.3.1", "known_error": "In our tests on 28 metals, its plasma frequencies missed the measured ones by 13% in the median and were mostly too high, most of all in the magnets Fe and FeSn, at 1.7 and 2.6 times the measured."}, "notes": ["BoltzTraP2 interpolated the bands from 560 irreducible k-points. The sums over the Fermi surface are at 300 K, without spin–orbit coupling. The plasma frequency is Drude's, unscreened. All electrons are taken to have one mean free path λ, which isn't calculated. Correlations that make electrons heavier are left out."], "structure": {"cell": {"a": 6.734}, "sites": [["Ti", "4a", 0, 0, 0], ["Pd", "4c", 0.25, 0.25, 0.25], ["Cu", "16e", 0.6248, 0.6248, 0.6248]], "relaxed_in": "r²SCAN", "starting_structure": "a calculated one from the Alexandria database"}, "values": {"plasma_frequency_eV": 2.52, "rms_fermi_velocity_1e5_m_per_s": 3.35, "resistivity_times_mean_free_path_1e-16_ohm_m2": 28.3}, "ground_state": {"method": "r²SCAN", "program": "dft", "energy_above_hull_meV_per_atom": 16, "magnetic_order": "none"}, "notes_on_the_results": {"notes": ["On their own k-mesh, these sums have 0.28 states per eV and atom at the Fermi level."]}, "run_times": {"this_property": ["r²SCAN single point with band energies, 6 runs (6 atoms, 8×8×8 k-mesh): from 12 s (bands at 45 k-points) to 30 s (bands at 320 k-points) on 4 vCPUs (AMD EPYC), summing to 2.2 min.", "r²SCAN single point with band energies (6 atoms, 8×8×8 k-mesh, bands at 560 k-points): 13 s on 16 vCPUs (AMD EPYC).", "BoltzTraP2, band interpolation and Boltzmann transport, 4 runs (6 atoms, 3 bands): from 4 s (45 irreducible k-points) to 9 s (560 irreducible k-points) on 4 vCPUs, summing to 24 s.", "Together these used 14 vCPU-minutes."]}}